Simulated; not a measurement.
{"formula": "Ba5SnS6", "space_group": "C2/m", "property": "large polarons", "method": {"name": "r²SCAN+rVV10, by Fröhlich's model and Feynman's solution of it, from the band masses, the Born charges and the vibrations at Γ, with the response to a field in r²SCAN", "program": "dft", "known_error": "In our tests on six simple semiconductors and halides, the electrons' coupling lay within 20% of the value that follows from measurements in five (listed by Devreese, arXiv:cond-mat/0004497) and was half of it in CuCl (whose measured phonon we took from memory), and holes, edges of d or f bands and compounds of Pb, Bi or Po weren't tested."}, "notes": ["Spin–orbit coupling is left out. Where the edge is made of the p, d or f levels of Sn, it can change a mass severalfold, and the other values change with the mass.", "Masses are in electron masses, at the polar phonons' energy from each band edge, and α is the Fröhlich coupling. The model leaves out short-range forces, which can trap a carrier whatever its α.", "Here k is in the reciprocal vectors of the cell that is given.", "The remaining notes are on the crystal's structure and ground state.", "The gap in r²SCAN+rVV10 is typically 20 to 30% too narrow, by our tests."], "caution": "Some of these results are doubtful; see the notes after them.", "values": {"electron_frohlich_coupling": null, "electron_polaron_binding_meV": null, "electron_polaron_mass_m_e": null, "hole_frohlich_coupling": null, "hole_polaron_binding_meV": null, "hole_polaron_mass_m_e": null, "mean_longitudinal_polar_phonon_meV": null}, "structure": {"cell": {"a": 7.722, "b": 13.371, "c": 7.716, "beta": 109.48}, "sites": [["Ba", "2a", 0, 0, 0], ["Ba", "4g", 0, 0.3341, 0], ["Ba", "4h", 0, 0.1668, 0.5], ["Sn", "2d", 0, 0.5, 0.5], ["S", "4i", 0.2583, 0, 0.744], ["S", "8j", 0.2431, 0.3384, 0.7445]], "relaxed_in": "r²SCAN+rVV10", "starting_structure": "a calculated one from the Alexandria database"}, "ground_state": {"method": "r²SCAN+rVV10", "program": "dft", "energy_above_hull_meV_per_atom": 55, "magnetic_order": "none"}, "notes_on_the_results": {"notes": ["A vibration at Γ is imaginary, at 44i cm⁻¹, so the crystal would distort. That vibration's kinetic energy is 50% Sn, 39% S and 11% Ba.", "ε∞ is 5.29. What follows is for the undistorted crystal, and leaves out any vibration that stays imaginary with the long wave's own field. By the others, 1/ε∞ − 1/ε₀, as a mean over directions, is 0.210, which is over 1/ε∞, as it can be only in an unstable crystal. The longitudinal polar modes that screen most lie between 6 and 32 meV. One mean stands for them only roughly. Of all this, only ε∞ counts as a value.", "Electrons, at the zone-boundary point k = (0.5, 0.5, −0.5): the conductivity mass is 0.46, and α uses ⟨√m⟩² = 0.50. Summed over the polar modes, α is 4.32, and with a mean phonon of 18 meV the length √(ħ/2mω) is 20.7 Å. The polaron is bound by 82.5 meV, and its mass is 1.6. With the band's anisotropy, the coupling is taken to add to the polaron's mass as α = 4.80 would in a round band. By direction and band, the masses run from about 0.34 to 1.3 or more, so one mass stands for them only roughly. None of these numbers for the electrons counts as a value, since the crystal would distort, and since in r²SCAN+rVV10 another valley, or a flat stretch of the band, lies within 0.05 eV of their edge, and the model leaves that out.", "Holes, at the zone-boundary point k = (0, 0, 0.5): the conductivity mass is 1.7, and α uses ⟨√m⟩² = 2.1. Summed over the polar modes, α is 8.73, and with a mean phonon of 18 meV the length √(ħ/2mω) is 10.0 Å. The polaron is bound by 199 meV, and its mass is 290. With the band's anisotropy, the coupling is taken to add to the polaron's mass as α = 10.87 would in a round band. By direction and band, the masses run from about 0.87 to 9.4 or more, so one mass stands for them only roughly. The polaron's binding and mass are unsure, since so strongly coupled a carrier may well trap itself and hop, which a large polaron's model doesn't describe. None of these numbers for the holes counts as a value, since the crystal would distort, and since in r²SCAN+rVV10 another valley, or a flat stretch of the band, lies within 0.05 eV of their edge, and the model leaves that out."]}, "run_times": {"this_property": ["r²SCAN+rVV10 finite-difference Γ-point phonons with their ground state (12 atoms, 36 k-points): 9.9 min on 16 vCPUs (AMD EPYC).", "r²SCAN DFPT permittivity and Born charges with their ground state (12 atoms, 36 k-points, 48-point k-mesh for the field's response in a reduced basis): 3.4 min on 16 vCPUs (Intel Xeon).", "r²SCAN+rVV10 single point with band energies, 4 runs (12 atoms, 3×3×3 k-mesh): from 11 s (bands at 35 k-points) to 28 s (bands at 189 k-points) on 16 vCPUs (AMD EPYC), summing to 69 s.", "r²SCAN+rVV10 single point with band energies, 3 runs (12 atoms, 3×3×3 k-mesh): from 28 s (bands at 5 k-points) to 33 s (bands at 16 k-points) on 4 vCPUs (Intel Xeon), summing to 89 s.", "Together these used 4.0 vCPU-hours."]}}